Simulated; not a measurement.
{"formula": "SiSe2", "space_group": "P2_1/c", "property": "point defect", "of": {"defect": "As on Si's site", "site": ["Si", "4e", 0.3355, 0.1507, 0.7227]}, "method": {"name": "HSE06 supercell at one k-point, with the atoms held where r²SCAN+rVV10 left them after a search in PBEsol, and corrected for its size", "program": "VASP 6.6.1, with our DFT code for the band gap and the permittivities, and pydefect 0.10.1 for the correction", "known_error": "Twenty donors' levels were 0.13 eV from measured ones on average, but the eight deeper than 0.1 eV were 0.3 off and the worst 1.2; it binds localised holes less deeply than our study in r²SCAN, by up to 2 eV in the widest gaps."}, "notes": ["Charges from +1 to −1 were calculated, in a supercell of 96 atoms whose images lie 13.7 Å apart. There, at one mean-value k-point, away from Γ, VASP relaxed 13 defect structures with PBEsol, and then, with r²SCAN+rVV10, the best at each charge that the defect held. A relaxation stops, often at its first step in the second functional, once it is predicted to gain under 4 meV more in the first or 8 meV in the second, and that gain is counted. One that runs out of steps may have up to 50 meV left. The size correction (after Kumagai and Oba) uses a static permittivity of 4.4 to 8.0 by axis. Of three sites it is on the one that is lowest at a charge of +1, by 0.04 and 0.29 eV in PBEsol. Its other charges were started only there, and on another site its levels may differ. Of the four sites that Si has, only three were calculated.", "Only the nearest neighbours are listed, so longer bonds may be left out.", "The remaining notes are on the crystal's structure and ground state.", "A crystal with this formula and space group has been made, but this one began from another, predicted structure, and needn't have the same arrangement of atoms.", "The gap in r²SCAN+rVV10 is typically 20 to 30% too narrow, by our tests."], "caution": "Some of these results are doubtful; see the notes after them.", "values": {"host_band_gap_eV": 3.09, "stable_charges": [1, 0, -1], "transition_levels": [{"charges": "+1/0", "above_valence_band_eV": 1.11, "below_conduction_band_eV": 1.98}, {"charges": "0/-1", "above_valence_band_eV": 1.65, "below_conduction_band_eV": 1.44}]}, "structure": {"cell": {"a": 6.877, "b": 16.45, "c": 11.982, "beta": 90.69}, "sites": [["Si", "4e", 0.1616, 0.1543, 0.2789], ["Si", "4e", 0.1658, 0.5034, 0.2927], ["Si", "4e", 0.3355, 0.1507, 0.7227], ["Si", "4e", 0.336, 0.693, 0.2247], ["Se", "4e", 0.0888, 0.6707, 0.0996], ["Se", "4e", 0.1617, 0.0274, 0.2011], ["Se", "4e", 0.161, 0.2467, 0.1384], ["Se", "4e", 0.2236, 0.1119, 0.8938], ["Se", "4e", 0.281, 0.0347, 0.6219], ["Se", "4e", 0.3324, 0.6092, 0.3757], ["Se", "4e", 0.3379, 0.676, 0.7879], ["Se", "4e", 0.4177, 0.171, 0.3986]], "relaxed_in": "r²SCAN+rVV10", "starting_structure": "a guess, made by putting other elements into another crystal's structure, and relaxing or resizing it with learned potentials"}, "ground_state": {"method": "r²SCAN+rVV10", "program": "our DFT code", "energy_above_hull_meV_per_atom": 0, "magnetic_order": "none"}, "notes_on_the_results": {"notes": ["VASP then ran HSE06 on four of the defect's structures and on the perfect cell, with the atoms held. Those are the states that were stable in r²SCAN or might become so, and the hybrid hasn't tested any other charge. The valence-band top is the perfect cell's highest level, moved by r²SCAN's step from its k-point to the true top, and the gap of 3.1 eV is HSE06's by our DFT code.", "As the Fermi level rises through the gap, the defect's charge goes from +1 to 0, then −1. (+1/0) lies 1.11 eV above the valence-band top and 1.98 eV below the conduction-band bottom. (0/−1) lies 1.65 eV above the valence-band top and 1.44 eV below the conduction-band bottom.", "Counting from the valence-band top, the study from r²SCAN+rVV10's energies, in the same gap, has (+1/0) unsettled at 0.84 eV; (0/−1) at 1.68 eV. That study's energy at a charge of 0 isn't plain r²SCAN's, whose self-interaction tends to spread a carrier. The trapped hole's energy is taken from its orbital, as calculated in the same structure without that carrier.", "At a charge of +1, it has 4 Se at 2.39 Å, where Si had 4 Se at 2.29 Å. At a charge of 0, with one unpaired electron and 76% of the atoms' spin on three Se, it has 4 Se at 2.40 to 2.54 Å, where Si had 4 Se at 2.29 Å, and lies 0.3 Å off the site. At a charge of −1, it has 4 Se at 2.44 to 2.70 Å, where Si had 4 Se at 2.29 Å, and lies 0.5 Å off the site, and one Se atom has moved 0.7 Å away from the defect's site.", "With self-interaction taken out, the study in r²SCAN traps a hole 1.68 eV from the valence-band top, at a charge of 0. Methods can differ by half an eV or more on such a carrier, even on one structure.", "HSE06 often makes so wide a gap too narrow, by a few tenths of an eV or, in the widest, by over 2 eV, so levels may lie further from one edge or both than is given, and one just inside the true gap may be missed."]}, "run_times": {"this_property": ["Our DFT code, r²SCAN single point, 2 runs (48 atoms): 16 s (8 k-points) and 29 s (36 k-points) on 16 vCPUs (AMD EPYC).", "Our DFT code, r²SCAN single point with band energies, 3 runs (48 atoms): from 18 s (20 k-points, bands at 4 k-points) to 36 s (8 k-points, bands at 28 k-points) on 16 vCPUs (AMD EPYC), summing to 75 s.", "Our DFT code, HSE06 single point with band energies (48 atoms, 4 k-points, bands at 1 k-point): 6.7 min on 32 vCPUs (Intel Xeon).", "Our DFT code, r²SCAN DFPT Γ-point phonons, permittivity and Born charges with their ground state (48 atoms, 12 k-points, 24-point k-mesh for the density and further k-points of its own for the field's response): 7.5 min on 16 vCPUs (AMD EPYC).", "pydefect, finite-size charge corrections, 22 runs: 2 to 5 s each on 4 vCPUs, summing to 57 s.", "Its runs, timed or not, include those on the perfect crystal, and the semilocal search for the defect's structures."]}}